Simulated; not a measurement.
{"formula": "Mg2Al2Se5", "space_group": "P-3m1", "property": "point defect", "of": {"defect": "Si on Al's site"}, "method": {"name": "HSE06 supercell at one k-point, with the atoms held where r²SCAN+rVV10 left them after a search in PBEsol, and corrected for its size", "program": "VASP 6.6.1, with our DFT code for the band gap and the permittivities, and pydefect 0.10.1 for the correction"}, "notes": ["Charges from +1 to −1 were calculated, in a supercell of 63 atoms whose images lie 10.2 Å apart. There, at one mean-value k-point, away from Γ, VASP relaxed twelve defect structures with PBEsol, and then, with r²SCAN+rVV10, the best at each charge that the defect held. A relaxation stops, often at its first step in the second functional, once it is predicted to gain under 4 meV more in the first or 8 meV in the second, and that gain is counted. One that runs out of steps may have up to 50 meV left. The size correction (after Kumagai and Oba) uses a static permittivity of 7.3 to 10.5 by axis.", "Only the nearest neighbours are listed, so longer bonds may be left out.", "The remaining notes are on the crystal's structure and ground state.", "The gap in r²SCAN+rVV10 is typically 20 to 30% too narrow, by our tests."], "caution": "Some of these results are doubtful; see the notes after them.", "structure": {"cell": {"a": 3.873, "c": 16.034}, "sites": [["Mg", "2d", "1/3", "2/3", 0.099], ["Al", "2d", "1/3", "2/3", 0.67], ["Se", "1a", 0, 0, 0], ["Se", "2d", "1/3", "2/3", 0.3956], ["Se", "2d", "1/3", "2/3", 0.8126]], "relaxed_in": "r²SCAN+rVV10", "starting_structure": "a calculated one from the Materials Project"}, "values": {"host_band_gap_eV": 2.13, "stable_charges": [1, -1], "transition_levels": [{"charges": "+1/-1", "above_valence_band_eV": 1.22, "below_conduction_band_eV": 0.91}]}, "ground_state": {"method": "r²SCAN+rVV10", "program": "our DFT code", "energy_above_hull_meV_per_atom": 17, "magnetic_order": "none"}, "notes_on_the_results": {"notes": ["VASP then ran HSE06 on four of the defect's structures and on the perfect cell, with the atoms held. Those are the states that were stable in r²SCAN or might become so, and the hybrid hasn't tested any other charge. The valence-band top is the perfect cell's highest level, moved by r²SCAN's step from its k-point to the true top, and the gap of 2.1 eV is HSE06's by our DFT code.", "As the Fermi level rises through the gap, the defect's charge goes from +1 to −1. (+1/−1) lies 1.22 eV above the valence-band top and 0.91 eV below the conduction-band bottom. It takes more than one electron at once (negative U), and there the charge 0 lies 0.18 eV higher.", "Counting from the valence-band top, the study from r²SCAN+rVV10's energies, in the same gap, has (+1/0) at 0.89 eV; (0/−1) unsettled at 1.54 eV. That study's energy at a charge of 0 isn't plain r²SCAN's, whose self-interaction tends to spread a carrier. The trapped electron's energy is taken from its orbital, as calculated in the same structure without that carrier. Not all of that study's levels are settled.", "At a charge of +1, it has 4 Se at 2.18 to 2.38 Å, where Al had 4 Se at 2.29 to 2.47 Å. At a charge of −1, it has 3 Se at 2.24 to 2.61 Å and 1 Al at 2.71 Å, where Al had 4 Se at 2.29 to 2.47 Å (of which 1 Se is now 4.13 Å away), and lies 1.6 Å off the site.", "With self-interaction taken out, the study in r²SCAN traps an electron 1.25 eV from the conduction-band bottom, at a charge of 0. Methods can differ by half an eV or more on such a carrier, even on one structure."], "on_the_method": {"known_error": "Twenty donors' levels were 0.13 eV from measured ones on average, but the eight deeper than 0.1 eV were 0.3 off and the worst 1.2."}}, "run_times": {"this_property": ["Our DFT code, r²SCAN single point, 2 runs (9 atoms): 9 s (72 k-points) and 9 s (225 k-points) on 4 vCPUs (AMD EPYC).", "Our DFT code, r²SCAN single point with band energies, 2 runs (9 atoms, 72 k-points): 9 s (bands at 3 k-points) and 12 s (bands at 55 k-points) on 4 vCPUs (AMD EPYC).", "Our DFT code, HSE06 single point with band energies (9 atoms, 72 k-points, bands at 1 k-point): 37 s on 16 vCPUs (AMD EPYC).", "Our DFT code, r²SCAN single point with band energies (9 atoms, 144 k-points, bands at 4 k-points): 7 s on 4 vCPUs (AMD EPYC).", "Our DFT code, r²SCAN DFPT Γ-point phonons, permittivity and Born charges with their ground state (9 atoms, 98 k-points, 300-point k-mesh for the density and further k-points of its own for the field's response): 44 s on 16 vCPUs (AMD EPYC).", "pydefect, finite-size charge corrections, 18 runs: 2 to 5 s each on 4 vCPUs (AMD EPYC), summing to 63 s.", "Its runs, timed or not, include those on the perfect crystal, and the semilocal search for the defect's structures."]}}